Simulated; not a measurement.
{"formula": "KErP2S7", "space_group": "P2_1/c", "property": "electric field gradients and quadrupole couplings", "method": {"name": "r²SCAN", "program": "our DFT code", "known_error": "In our tests on 74 crystals, 83 quadrupole couplings of various elements lay typically 10% from the measured ones, and within 25% four times in five, though small ones can be far off."}, "notes": ["The gradients are for atoms at rest. Vzz is the tensor's principal value of largest size. A coupling is the size of eQVzz/h, for the isotope's tabulated quadrupole moment Q (Stone, IAEA, INDC(NDS)-0833, 2021). A site's number counts its element's sites in the structure's order.", "Any hyperfine field from the 4f moments of Er is left out.", "The remaining notes are on the crystal's structure and ground state.", "Er is calculated as trivalent, with its 4f electrons held in the core, so their moment and levels are left out. Its PAW file is pslibrary's, regenerated with an added f projector that was set by agreement with VASP.", "The gap in r²SCAN is usually too narrow, but the 4f levels that are left out, above all Pr's and Tb's, can really lie inside a wide gap, and make the real one narrower still."], "caution": "Some of these results are doubtful; see the notes after them.", "values": {"sites": {"K": {"Vzz_1e21_V_per_m2": -0.49, "asymmetry": 0.65, "Vzz_axis": "at 18° to its shortest bond (to S)", "isotope": "39K", "quadrupole_coupling_size_MHz": 0.708, "highest_NQR_line_MHz": 0.378}, "Er": {"Vzz_1e21_V_per_m2": null}, "P1": {"Vzz_1e21_V_per_m2": 3.43, "asymmetry": 0.57}, "P2": {"Vzz_1e21_V_per_m2": 2.62, "asymmetry": 0.15}, "S1": {"Vzz_1e21_V_per_m2": 18.4, "asymmetry": 0.15, "isotope": "33S", "quadrupole_coupling_size_MHz": 30.9, "highest_NQR_line_MHz": 15.5}, "S2": {"Vzz_1e21_V_per_m2": 17.9, "asymmetry": 0.07, "isotope": "33S", "quadrupole_coupling_size_MHz": 30.1, "highest_NQR_line_MHz": 15.1}, "S3": {"Vzz_1e21_V_per_m2": 18.1, "asymmetry": 0.22, "isotope": "33S", "quadrupole_coupling_size_MHz": 30.4, "highest_NQR_line_MHz": 15.3}, "S4": {"Vzz_1e21_V_per_m2": -20.6, "asymmetry": 0.66, "isotope": "33S", "quadrupole_coupling_size_MHz": 34.5, "highest_NQR_line_MHz": 18.5}, "S5": {"Vzz_1e21_V_per_m2": 18.4, "asymmetry": 0.29, "isotope": "33S", "quadrupole_coupling_size_MHz": 30.8, "highest_NQR_line_MHz": 15.6}, "S6": {"Vzz_1e21_V_per_m2": 17.1, "asymmetry": 0.26, "isotope": "33S", "quadrupole_coupling_size_MHz": 28.7, "highest_NQR_line_MHz": 14.5}, "S7": {"Vzz_1e21_V_per_m2": 17.6, "asymmetry": 0.15, "isotope": "33S", "quadrupole_coupling_size_MHz": 29.6, "highest_NQR_line_MHz": 14.9}}}, "structure": {"cell": {"a": 9.577, "b": 12.34, "c": 8.977, "beta": 90.15}, "sites": [["K", "4e", 0.1093, 0.1901, 0.1294], ["Er", "4e", 0.3584, 0.6429, 0.6076], ["P", "4e", 0.2255, 0.6063, 0.976], ["P", "4e", 0.323, 0.0341, 0.8015], ["S", "4e", 0.1306, 0.7118, 0.1139], ["S", "4e", 0.1319, 0.5575, 0.7876], ["S", "4e", 0.1739, 0.5319, 0.4307], ["S", "4e", 0.2572, 0.0487, 0.5762], ["S", "4e", 0.3544, 0.1921, 0.8542], ["S", "4e", 0.4077, 0.6796, 0.9188], ["S", "4e", 0.5, 0.5545, 0.3211]], "relaxed_in": "r²SCAN", "starting_structure": "a calculated one from the Materials Project"}, "ground_state": {"method": "r²SCAN", "program": "our DFT code", "energy_above_hull_meV_per_atom": 0, "magnetic_order_without_4f_moments": "none"}, "notes_on_the_results": {"notes": ["In 10²¹ V/m², Vzz comes out as −8.08 (asymmetry 0.92) at Er. That isn't given as a value, since the 4f electrons are frozen as a round shell, which leaves out their own gradient.", "Where the asymmetry is near 1, Vzz's sign and axis say little."]}, "run_times": {"this_property": ["Our DFT code, r²SCAN single point with electric field gradients (44 atoms, 36 k-points): 27 s on 16 vCPUs (AMD EPYC)."]}}